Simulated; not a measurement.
{"pair": "Na–La", "atomic_numbers": [11, 57], "series": ["Short-range repulsion between Na and another atom", "Short-range repulsion between La and another atom"], "about": "The energy of two neutral atoms as they're pushed together, over that of the separate atoms in the same method. It sets how an ion scatters and slows in plasma etching, sputtering and implantation. Each value is that of the lowest electronic state found with the nuclei at rest. A real collision can be too fast to stay in that state, and can eject electrons, and in a solid the neighbours change the last few eV.", "method": "All-electron calculations in PySCF, spin-unrestricted, with scalar relativity (spin-free X2C), Gaussian nuclei, density fitting and no spin–orbit coupling. The basis is Dyall's uncontracted all-electron triple-zeta one, to which we added even-tempered diffuse functions, and d and f functions in its gaps. It has no counterpoise correction. Of the functionals, r²SCAN is the main one, and only ωB97M-V has a term for dispersion.", "search": "At each distance r²SCAN searched the spins and the numbers of filled σ, π, δ and φ orbitals, in the like double-zeta basis, with real orbitals and the symmetry C2v. It moved one electron at a time, tried the neighbouring distances' configurations and orbitals, and tried opposite spins on the two atoms. The other methods ranked up to twelve of its configurations within 2 eV of its lowest, in that basis. Its own lowest few and each of theirs were then run in the triple-zeta basis, where each method gives its lowest. They all start from r²SCAN's orbitals, so they can miss a state that it puts higher or lacks, as where Hartree–Fock would part the two spins further, or slide into another of the same symmetry. No solution's stability was tested, so one may be a saddle point, and too high. For each free atom, up to eight within 2 eV were run in every method. A d-block atom was also run from every high-spin filling of its s and d orbitals, and of their hybrids. Under about 100 eV, Hartree–Fock then made a like search of its own for the pair, and gives the lower of its two results. MP2 and CCSD(T) weren't run on that search's states.", "correlated_methods": "CCSD(T) is unrestricted MP2 in the triple-zeta basis, plus the difference between CCSD(T) and MP2 in the double-zeta one, without its highest empty orbitals. For the pair it's the lowest over the configurations that are lowest in r²SCAN, ωB97M-V or MP2. A run with an amplitude over 0.6 has broken down, and isn't counted, for the pair or for an atom. CCSD(T) also needs the same Hartree–Fock determinant in both bases. So under 100 eV it isn't given where a jump in the difference between their MP2 correlation energies suggests otherwise, as at about 0.2% of points. MP2 and CCSD(T) correlate the outer 30 of the 68 electrons, and are given only at distances where a gap still lies between those and the rest. In MP2 tests of four heavy pairs that freeze shallow shells, that raised the repulsion by up to 4% at 20 to 110 eV, and by up to 16% at a few eV.", "formulas": "ZBL, Kr–C and Molière aren't calculations of this pair. They're the general screened Coulomb formulas that simulators of sputtering and implantation use, with the last two on Firsov's screening length, as in SDTrimSP's manual (Mutzke et al., report IPP 2019-02).", "numerical_checks": "A sample of 89 pairs was searched again, about twice as widely. Atoms with open d shells are the hardest to search, and there is one such atom in 39 of those pairs, and two in 14. Of the sample's 1845 distances, the second search was over 0.05 eV lower at 5 (at worst by 0.08 eV, for Mg–La at 2.2 Å, or 4% of its energy of 2.11 eV), and the first at 4 (at worst by 0.12 eV, for Br–Zr at 2 Å, or 7.1% of its energy of -1.67 eV). At 24 test geometries of 12 pairs, a much finer grid, exact integrals on the same density, and dropping fewer nearly dependent functions each moved r²SCAN's repulsion by at most 0.004 eV, and at most 0.7%.", "lab_check": "This sort of pair hasn't been checked against measurements, which we have only for pairs of noble gases. Pairs of noble gases missed our check against 26 curves of 14 pairs, which were fitted to the scattering of fast beams between 1954 and 1974, and mostly come from one review (Leonas, Sov. Phys. Usp. 15, 266 (1973)). At the middles of those curves, from 0.4 to 78 eV, r²SCAN's closest approach is off by a mean 5.4% (the mark was 5%, the signed mean is +3.7% and the worst 13%), CCSD(T)'s by 5.4% and the ZBL formula's by 9.7%. In its changes between pairs, of a mean 0.61 Å, r²SCAN is off by 21% (the mark was a third), with the right sign in 219 of the 222 over 0.1 Å.", "doubts": ["CCSD(T) puts the free La atom's configuration that is lowest in r²SCAN 0.5 eV over another. So the two methods' curves end in unlike atoms, and r²SCAN's last few eV are less sure, as are the formulas' errors against them.", "Some of these results are doubtful; see the notes after them."], "free_atoms_in_r²SCAN": {"Na": {"spin": 1, "highest_filled_level_eV": -3.11}, "La": {"spin": 3, "highest_filled_level_eV": -2.94, "spin_in_other_methods": {"LDA": 1, "PBE0": 1, "ωB97M-V": 1, "MP2": 1, "CCSD(T)": 1}}}, "energies_eV": [{"distance_Å": 0.2, "r²SCAN": 10774.7, "LDA": 10756.3, "PBE0": 10772.1, "ωB97M-V": 10775.6, "Hartree–Fock": 10790.4, "MP2": 10784.9, "CCSD(T)": 10785.6, "ZBL": 11104.7, "Kr–C": 10724.8, "Molière": 10440.7}, {"distance_Å": 0.25, "r²SCAN": 6638.7, "LDA": 6622.6, "PBE0": 6637.0, "ωB97M-V": 6640.2, "Hartree–Fock": 6652.5, "MP2": 6647.1, "CCSD(T)": 6647.6, "ZBL": 6839.0, "Kr–C": 6641.3, "Molière": 6621.7}, {"distance_Å": 0.3, "r²SCAN": 4407.2, "LDA": 4393.1, "PBE0": 4406.0, "ωB97M-V": 4409.2, "Hartree–Fock": 4421.7, "MP2": 4415.9, "CCSD(T)": 4416.4, "ZBL": 4458.6, "Kr–C": 4352.9, "Molière": 4486.2}, {"distance_Å": 0.35, "r²SCAN": 3040.8, "LDA": 3028.0, "PBE0": 3039.9, "ωB97M-V": 3043.1, "Hartree–Fock": 3056.3, "MP2": 3049.8, "CCSD(T)": 3050.3, "ZBL": 3032.3, "Kr–C": 2970.4, "Molière": 3181.3}, {"distance_Å": 0.4, "r²SCAN": 2137.0, "LDA": 2125.4, "PBE0": 2136.1, "ωB97M-V": 2138.9, "Hartree–Fock": 2151.9, "MP2": 2145.0, "CCSD(T)": 2145.6, "ZBL": 2131.5, "Kr–C": 2090.2, "Molière": 2330.0}, {"distance_Å": 0.45, "r²SCAN": 1540.8, "LDA": 1530.2, "PBE0": 1540.2, "ωB97M-V": 1542.5, "Hartree–Fock": 1555.8, "MP2": 1548.3, "CCSD(T)": 1548.8, "ZBL": 1538.7, "Kr–C": 1507.5, "Molière": 1746.8}, {"distance_Å": 0.5, "r²SCAN": 1142.1, "LDA": 1132.3, "PBE0": 1142.0, "ωB97M-V": 1143.9, "Hartree–Fock": 1156.8, "MP2": 1149.2, "CCSD(T)": 1149.7, "ZBL": 1135.3, "Kr–C": 1109.6, "Molière": 1332.4}, {"distance_Å": 0.6, "r²SCAN": 672.9, "LDA": 665.4, "PBE0": 672.5, "ωB97M-V": 673.6, "Hartree–Fock": 685.0, "MP2": 677.6, "CCSD(T)": 678.3, "ZBL": 650.8, "Kr–C": 631.5, "Molière": 804.1}, {"distance_Å": 0.7, "r²SCAN": 408.1, "LDA": 402.1, "PBE0": 408.1, "ωB97M-V": 408.9, "Hartree–Fock": 418.2, "MP2": 411.8, "CCSD(T)": 412.5, "ZBL": 393.0, "Kr–C": 378.4, "Molière": 501.8}, {"distance_Å": 0.8, "r²SCAN": 248.9, "LDA": 244.5, "PBE0": 249.3, "ωB97M-V": 249.8, "Hartree–Fock": 257.1, "MP2": 252.0, "CCSD(T)": 252.4, "ZBL": 246.6, "Kr–C": 235.7, "Molière": 320.3}, {"distance_Å": 0.9, "r²SCAN": 156.8, "LDA": 153.5, "PBE0": 157.3, "ωB97M-V": 157.7, "Hartree–Fock": 163.5, "MP2": 159.6, "CCSD(T)": 159.7, "ZBL": 159.5, "Kr–C": 151.2, "Molière": 207.8}, {"distance_Å": 1.0, "r²SCAN": 103.6, "LDA": 100.8, "PBE0": 104.1, "ωB97M-V": 104.3, "Hartree–Fock": 109.0, "MP2": 106.1, "CCSD(T)": 105.9, "ZBL": 105.7, "Kr–C": 99.26, "Molière": 136.6}, {"distance_Å": 1.1, "r²SCAN": 71.75, "LDA": 69.27, "PBE0": 72.06, "ωB97M-V": 72.19, "Hartree–Fock": 76.23, "MP2": 73.81, "CCSD(T)": 73.51, "ZBL": 71.46, "Kr–C": 66.29, "Molière": 90.69}, {"distance_Å": 1.2, "r²SCAN": 51.39, "LDA": 49.14, "PBE0": 51.56, "ωB97M-V": 51.65, "Hartree–Fock": 55.14, "MP2": 53.01, "CCSD(T)": 52.73, "ZBL": 49.2, "Kr–C": 44.88, "Molière": 60.72}, {"distance_Å": 1.3, "r²SCAN": 37.41, "LDA": 35.37, "PBE0": 37.5, "ωB97M-V": 37.57, "Hartree–Fock": 40.62, "MP2": 38.65, "CCSD(T)": 38.42, "ZBL": 34.44, "Kr–C": 30.7, "Molière": 40.94}, {"distance_Å": 1.4, "r²SCAN": 27.37, "LDA": 25.5, "PBE0": 27.39, "ωB97M-V": 27.44, "Hartree–Fock": 30.03, "MP2": 28.28, "CCSD(T)": 28.09, "ZBL": 24.46, "Kr–C": 21.19, "Molière": 27.77}, {"distance_Å": 1.5, "r²SCAN": 19.81, "LDA": 18.37, "PBE0": 19.89, "ωB97M-V": 20.03, "Hartree–Fock": 21.95, "MP2": 20.58, "CCSD(T)": 20.38, "ZBL": 17.61, "Kr–C": 14.72, "Molière": 18.93}, {"distance_Å": 1.6, "r²SCAN": 14.23, "LDA": 13.0, "PBE0": 14.25, "ωB97M-V": 14.32, "Hartree–Fock": 15.96, "MP2": 14.66, "CCSD(T)": 14.53, "ZBL": 12.84, "Kr–C": 10.29, "Molière": 12.96}, {"distance_Å": 1.8, "r²SCAN": 7.058, "LDA": 6.112, "PBE0": 7.047, "ωB97M-V": 7.075, "Hartree–Fock": 8.5, "MP2": 7.468, "CCSD(T)": 7.254, "ZBL": 7.065, "Kr–C": 5.092, "Molière": 6.146}, {"distance_Å": 2.0, "r²SCAN": 3.462, "LDA": 2.783, "PBE0": 3.489, "ωB97M-V": 3.506, "Hartree–Fock": 4.68, "MP2": 3.933, "CCSD(T)": 3.657, "ZBL": 4.04, "Kr–C": 2.557, "Molière": 2.951}, {"distance_Å": 2.2, "r²SCAN": 1.65, "LDA": 1.147, "PBE0": 1.692, "ωB97M-V": 1.718, "Hartree–Fock": 2.672, "MP2": 2.148, "CCSD(T)": 1.84, "ZBL": 2.385, "Kr–C": 1.297, "Molière": 1.431}, {"distance_Å": 2.4, "r²SCAN": 0.68, "LDA": 0.278, "PBE0": 0.709, "ωB97M-V": 0.754, "Hartree–Fock": 1.569, "MP2": 1.174, "CCSD(T)": 0.852, "ZBL": 1.444, "Kr–C": 0.664, "Molière": 0.7}, {"distance_Å": 2.6, "r²SCAN": 0.131, "LDA": -0.219, "PBE0": 0.128, "ωB97M-V": 0.19, "Hartree–Fock": 0.922, "MP2": 0.607, "CCSD(T)": 0.278, "ZBL": 0.892, "Kr–C": 0.342, "Molière": 0.345}, {"distance_Å": 2.8, "r²SCAN": -0.19, "LDA": -0.495, "PBE0": -0.22, "ωB97M-V": -0.147, "Hartree–Fock": 0.538, "MP2": 0.33, "CCSD(T)": -0.058, "ZBL": 0.56, "Kr–C": 0.178, "Molière": 0.171}], "closest_approach": {"about": "The turning point of a head-on collision with that energy in the centre-of-mass frame, by interpolating each method's energies.", "values": [{"energy_eV": 1, "distance_Å": {"r²SCAN": 2.32, "LDA": 2.226, "PBE0": 2.329, "ωB97M-V": 2.338, "Hartree–Fock": 2.569, "MP2": 2.449, "CCSD(T)": 2.363, "ZBL": 2.552, "Kr–C": 2.278, "Molière": 2.3}, "formulas'_errors_in_%_of_r²SCAN's_distance": {"ZBL": 10.0, "Kr–C": -1.9, "Molière": -0.9}, "of_the_methods_but_Hartree–Fock": {"spread_in_%_of_r²SCAN's_distance": 9.6, "against_ZBL": "all stop the atoms closer together"}}, {"energy_eV": 3, "distance_Å": {"r²SCAN": 2.04, "LDA": 1.981, "PBE0": 2.043, "ωB97M-V": 2.045, "Hartree–Fock": 2.158, "MP2": 2.089, "CCSD(T)": 2.058, "ZBL": 2.112, "Kr–C": 1.953, "Molière": 1.995}, "formulas'_errors_in_%_of_r²SCAN's_distance": {"ZBL": 3.5, "Kr–C": -4.2, "Molière": -2.2}, "of_the_methods_but_Hartree–Fock": {"spread_in_%_of_r²SCAN's_distance": 5.3, "against_ZBL": "all stop the atoms closer together"}}, {"energy_eV": 10, "distance_Å": {"r²SCAN": 1.701, "LDA": 1.671, "PBE0": 1.701, "ωB97M-V": 1.702, "Hartree–Fock": 1.747, "MP2": 1.712, "CCSD(T)": 1.707, "ZBL": 1.682, "Kr–C": 1.608, "Molière": 1.669}, "formulas'_errors_in_%_of_r²SCAN's_distance": {"ZBL": -1.1, "Kr–C": -5.5, "Molière": -1.9}, "of_the_methods_but_Hartree–Fock": {"spread_in_%_of_r²SCAN's_distance": 2.4, "against_ZBL": "they disagree on the sign"}}, {"energy_eV": 30, "distance_Å": {"r²SCAN": 1.371, "LDA": 1.35, "PBE0": 1.371, "ωB97M-V": 1.372, "Hartree–Fock": 1.4, "MP2": 1.381, "CCSD(T)": 1.379, "ZBL": 1.34, "Kr–C": 1.306, "Molière": 1.38}, "formulas'_errors_in_%_of_r²SCAN's_distance": {"ZBL": -2.3, "Kr–C": -4.7, "Molière": 0.7}, "of_the_methods_but_Hartree–Fock": {"spread_in_%_of_r²SCAN's_distance": 2.2, "against_ZBL": "all stop the atoms farther apart"}}, {"energy_eV": 100, "distance_Å": {"r²SCAN": 1.009, "LDA": 1.002, "PBE0": 1.01, "ωB97M-V": 1.011, "Hartree–Fock": 1.023, "MP2": 1.016, "CCSD(T)": 1.015, "ZBL": 1.014, "Kr–C": 0.998, "Molière": 1.076}, "formulas'_errors_in_%_of_r²SCAN's_distance": {"ZBL": 0.5, "Kr–C": -1.1, "Molière": 6.6}, "of_the_methods_but_Hartree–Fock": {"spread_in_%_of_r²SCAN's_distance": 1.3, "against_ZBL": "they disagree on the sign"}}, {"energy_eV": 300, "distance_Å": {"r²SCAN": 0.762, "LDA": 0.758, "PBE0": 0.762, "ωB97M-V": 0.762, "Hartree–Fock": 0.768, "MP2": 0.764, "CCSD(T)": 0.764, "ZBL": 0.757, "Kr–C": 0.748, "Molière": 0.815}, "formulas'_errors_in_%_of_r²SCAN's_distance": {"ZBL": -0.6, "Kr–C": -1.8, "Molière": 7.0}, "of_the_methods_but_Hartree–Fock": {"spread_in_%_of_r²SCAN's_distance": 0.8, "against_ZBL": "all stop the atoms farther apart"}}, {"energy_eV": 1000, "distance_Å": {"r²SCAN": 0.524, "LDA": 0.522, "PBE0": 0.524, "ωB97M-V": 0.524, "Hartree–Fock": 0.526, "MP2": 0.525, "CCSD(T)": 0.525, "ZBL": 0.522, "Kr–C": 0.518, "Molière": 0.556}, "formulas'_errors_in_%_of_r²SCAN's_distance": {"ZBL": -0.4, "Kr–C": -1.2, "Molière": 6.1}, "of_the_methods_but_Hartree–Fock": {"spread_in_%_of_r²SCAN's_distance": 0.6, "against_ZBL": "all stop the atoms farther apart"}}, {"energy_eV": 3000, "distance_Å": {"r²SCAN": 0.3519, "LDA": 0.3513, "PBE0": 0.3518, "ωB97M-V": 0.352, "Hartree–Fock": 0.3526, "MP2": 0.3523, "CCSD(T)": 0.3523, "ZBL": 0.3515, "Kr–C": 0.3486, "Molière": 0.3591}, "formulas'_errors_in_%_of_r²SCAN's_distance": {"ZBL": -0.1, "Kr–C": -0.9, "Molière": 2.0}, "of_the_methods_but_Hartree–Fock": {"spread_in_%_of_r²SCAN's_distance": 0.3, "against_ZBL": "they disagree on the sign"}}]}, "momentum_transfer_cross_section": {"about": "The classical scattering integral of 1 − cos θ over the impact area, at that energy in the centre-of-mass frame, by our own quadrature. A calculated curve counts only where it's positive, so the pair's attraction is left out. The nuclear stopping is the energy that the moving atom loses to one at rest, integrated over the impact area, and so is that area times half its loss in a head-on collision. It's for the elements' mean masses, and leaves out electronic stopping.", "values": [{"energy_eV": 100, "area_Å²": {"r²SCAN": 3.91, "LDA": 3.84, "PBE0": 3.92, "ωB97M-V": 3.92, "MP2": 3.96, "CCSD(T)": 3.96, "ZBL": 3.84, "Kr–C": 3.71, "Molière": 4.25}, "formulas'_errors_in_%_of_r²SCAN's_area": {"ZBL": -1.9, "Kr–C": -5.1, "Molière": 8.8}, "nuclear_stopping": {"Na on La": {"energy_in_the_laboratory_eV": 117, "eV_Å²": {"r²SCAN": 111.0, "ZBL": 109.0}}, "La on Na": {"energy_in_the_laboratory_eV": 704, "eV_Å²": {"r²SCAN": 671.0, "ZBL": 658.0}}}}, {"energy_eV": 300, "area_Å²": {"r²SCAN": 2.21, "LDA": 2.19, "PBE0": 2.21, "ωB97M-V": 2.21, "MP2": 2.22, "CCSD(T)": 2.23, "ZBL": 2.21, "Kr–C": 2.16, "Molière": 2.55}, "formulas'_errors_in_%_of_r²SCAN's_area": {"ZBL": 0.1, "Kr–C": -2.3, "Molière": 15.4}, "nuclear_stopping": {"Na on La": {"energy_in_the_laboratory_eV": 350, "eV_Å²": {"r²SCAN": 188.0, "ZBL": 188.0}}, "La on Na": {"energy_in_the_laboratory_eV": 2113, "eV_Å²": {"r²SCAN": 1140.0, "ZBL": 1140.0}}}}, {"energy_eV": 1000, "area_Å²": {"r²SCAN": 1.12, "LDA": 1.11, "PBE0": 1.12, "ωB97M-V": 1.12, "MP2": 1.12, "CCSD(T)": 1.12, "ZBL": 1.1, "Kr–C": 1.08, "Molière": 1.27}, "formulas'_errors_in_%_of_r²SCAN's_area": {"ZBL": -1.8, "Kr–C": -3.5, "Molière": 13.5}, "nuclear_stopping": {"Na on La": {"energy_in_the_laboratory_eV": 1166, "eV_Å²": {"r²SCAN": 318.0, "ZBL": 312.0}}, "La on Na": {"energy_in_the_laboratory_eV": 7042, "eV_Å²": {"r²SCAN": 1920.0, "ZBL": 1890.0}}}}, {"energy_eV": 3000, "area_Å²": {"r²SCAN": 0.527, "LDA": 0.525, "PBE0": 0.527, "ωB97M-V": 0.527, "MP2": 0.528, "CCSD(T)": 0.529, "ZBL": 0.525, "Kr–C": 0.517, "Molière": 0.574}, "formulas'_errors_in_%_of_r²SCAN's_area": {"ZBL": -0.4, "Kr–C": -1.9, "Molière": 9.0}, "nuclear_stopping": {"Na on La": {"energy_in_the_laboratory_eV": 3497, "eV_Å²": {"r²SCAN": 449.0, "ZBL": 447.0}}, "La on Na": {"energy_in_the_laboratory_eV": 21126, "eV_Å²": {"r²SCAN": 2710.0, "ZBL": 2700.0}}}}]}, "electronic_states": {"about": "In r²SCAN. The screening is the energy as a share of the bare nuclei's repulsion. The spin is the excess of electrons with one spin over those with the other, or 2S. Where S² is well over S(S + 1), the determinant mixes several spin states, and its spin needn't be the true ground state's. Other methods' spins are given where their lowest configuration's differs. A dipole is positive if the second atom's end is. The next configuration's energy is over the lowest's, and is given only where one that was run lies within 1 eV. It has to differ in its numbers of σ, π, δ or φ electrons, or of doubly filled orbitals.", "values": [{"distance_Å": 0.2, "screening": 0.239, "electrons": "27 σ, 28 π, 12 δ, 1 φ", "spin": 2, "S²": 2.0, "highest_filled_level_eV": -2.5, "dipole_D": -1.09, "next_configuration_eV": 0.31, "starts_tried": 18}, {"distance_Å": 0.25, "screening": 0.184, "electrons": "27 σ, 29 π, 12 δ", "spin": 2, "S²": 2.0, "highest_filled_level_eV": -2.46, "dipole_D": -1.79, "next_configuration_eV": 0.28, "starts_tried": 19}, {"distance_Å": 0.3, "screening": 0.146, "electrons": "26 σ, 30 π, 12 δ", "spin": 2, "S²": 2.01, "highest_filled_level_eV": -2.33, "dipole_D": -3.75, "next_configuration_eV": 0.14, "starts_tried": 19}, {"distance_Å": 0.35, "screening": 0.118, "electrons": "26 σ, 30 π, 12 δ", "spin": 2, "S²": 2.01, "highest_filled_level_eV": -2.5, "dipole_D": -3.36, "next_configuration_eV": 0.45, "starts_tried": 16}, {"distance_Å": 0.4, "screening": 0.0947, "electrons": "26 σ, 30 π, 12 δ", "spin": 2, "S²": 2.01, "highest_filled_level_eV": -2.72, "dipole_D": -2.78, "next_configuration_eV": 0.38, "starts_tried": 18}, {"distance_Å": 0.45, "screening": 0.0768, "electrons": "27 σ, 29 π, 12 δ", "spin": 2, "S²": 2.01, "highest_filled_level_eV": -2.79, "dipole_D": -1.1, "next_configuration_eV": 0.55, "starts_tried": 21}, {"distance_Å": 0.5, "screening": 0.0633, "electrons": "28 σ, 29 π, 11 δ", "spin": 2, "S²": 2.03, "highest_filled_level_eV": -2.99, "dipole_D": 0.13, "spin_in_other_methods": {"LDA": 0, "ωB97M-V": 0, "Hartree–Fock": 4}, "next_configuration_eV": 0.34, "starts_tried": 24}, {"distance_Å": 0.6, "screening": 0.0447, "electrons": "30 σ, 28 π, 10 δ", "spin": 2, "S²": 2.01, "highest_filled_level_eV": -3.8, "dipole_D": 4.51, "next_configuration_eV": 0.54, "starts_tried": 26}, {"distance_Å": 0.7, "screening": 0.0316, "electrons": "30 σ, 28 π, 10 δ", "spin": 2, "S²": 2.02, "highest_filled_level_eV": -3.1, "dipole_D": 5.81, "next_configuration_eV": 0.0, "starts_tried": 24}, {"distance_Å": 0.8, "screening": 0.0221, "electrons": "29 σ, 29 π, 10 δ", "spin": 4, "S²": 6.01, "highest_filled_level_eV": -2.78, "dipole_D": 3.62, "spin_in_other_methods": {"LDA": 2, "ωB97M-V": 2, "MP2": 2, "CCSD(T)": 2}, "next_configuration_eV": 0.15, "starts_tried": 21}, {"distance_Å": 0.9, "screening": 0.0156, "electrons": "29 σ, 29 π, 10 δ", "spin": 4, "S²": 6.01, "highest_filled_level_eV": -2.79, "dipole_D": 4.08, "spin_in_other_methods": {"LDA": 2, "ωB97M-V": 2, "CCSD(T)": 2}, "next_configuration_eV": 0.25, "starts_tried": 23}, {"distance_Å": 1.0, "screening": 0.0115, "electrons": "29 σ, 29 π, 10 δ", "spin": 4, "S²": 6.01, "highest_filled_level_eV": -2.74, "dipole_D": 4.06, "spin_in_other_methods": {"LDA": 2, "PBE0": 2, "ωB97M-V": 2, "CCSD(T)": 2}, "next_configuration_eV": 0.26, "starts_tried": 23}, {"distance_Å": 1.1, "screening": 0.00874, "electrons": "29 σ, 29 π, 10 δ", "spin": 4, "S²": 6.0, "highest_filled_level_eV": -2.66, "dipole_D": 3.7, "spin_in_other_methods": {"LDA": 2, "PBE0": 2, "ωB97M-V": 2, "MP2": 2, "CCSD(T)": 2}, "next_configuration_eV": 0.08, "starts_tried": 23}, {"distance_Å": 1.2, "screening": 0.00683, "electrons": "30 σ, 28 π, 10 δ", "spin": 2, "S²": 2.21, "highest_filled_level_eV": -3.56, "dipole_D": 3.02, "next_configuration_eV": 0.14, "starts_tried": 22}, {"distance_Å": 1.3, "screening": 0.00539, "electrons": "30 σ, 28 π, 10 δ", "spin": 2, "S²": 2.2, "highest_filled_level_eV": -3.33, "dipole_D": 2.77, "next_configuration_eV": 0.17, "starts_tried": 22}, {"distance_Å": 1.4, "screening": 0.00424, "electrons": "30 σ, 28 π, 10 δ", "spin": 2, "S²": 2.21, "highest_filled_level_eV": -3.13, "dipole_D": 2.69, "spin_in_other_methods": {"Hartree–Fock": 4}, "next_configuration_eV": 0.02, "starts_tried": 21}, {"distance_Å": 1.5, "screening": 0.00329, "electrons": "30 σ, 29 π, 9 δ", "spin": 2, "S²": 2.34, "highest_filled_level_eV": -3.11, "dipole_D": 1.67, "spin_in_other_methods": {"Hartree–Fock": 4}, "next_configuration_eV": 0.19, "starts_tried": 22}, {"distance_Å": 1.6, "screening": 0.00252, "electrons": "30 σ, 29 π, 9 δ", "spin": 2, "S²": 2.28, "highest_filled_level_eV": -3.17, "dipole_D": 1.5, "spin_in_other_methods": {"Hartree–Fock": 4}, "next_configuration_eV": 0.02, "starts_tried": 26}, {"distance_Å": 1.8, "screening": 0.00141, "electrons": "30 σ, 30 π, 8 δ", "spin": 2, "S²": 2.06, "highest_filled_level_eV": -3.28, "dipole_D": 0.68, "spin_in_other_methods": {"Hartree–Fock": 4}, "next_configuration_eV": 0.07, "starts_tried": 21}, {"distance_Å": 2.0, "screening": 0.000767, "electrons": "30 σ, 30 π, 8 δ", "spin": 2, "S²": 2.13, "highest_filled_level_eV": -3.23, "dipole_D": 0.21, "next_configuration_eV": 0.1, "starts_tried": 21}, {"distance_Å": 2.2, "screening": 0.000402, "electrons": "30 σ, 30 π, 8 δ", "spin": 2, "S²": 2.2, "highest_filled_level_eV": -3.19, "dipole_D": -0.25, "next_configuration_eV": 0.14, "starts_tried": 20}, {"distance_Å": 2.4, "screening": 0.000181, "electrons": "30 σ, 30 π, 8 δ", "spin": 2, "S²": 2.26, "highest_filled_level_eV": -3.13, "dipole_D": -0.67, "next_configuration_eV": 0.2, "starts_tried": 20}, {"distance_Å": 2.6, "screening": 3.78e-05, "electrons": "30 σ, 30 π, 8 δ", "spin": 2, "S²": 2.25, "highest_filled_level_eV": -3.08, "dipole_D": -0.91, "next_configuration_eV": 0.26, "starts_tried": 27}, {"distance_Å": 2.8, "screening": -5.9e-05, "electrons": "30 σ, 30 π, 8 δ", "spin": 2, "S²": 2.17, "highest_filled_level_eV": -3.04, "dipole_D": 0.49, "next_configuration_eV": 0.13, "starts_tried": 27}]}, "convergence_with_the_basis": [{"distance_Å": 0.35, "r²SCAN_eV": {"double_zeta": 3087.3, "triple_zeta": 3040.8, "quadruple_zeta": 3030.2}, "triple_over_quadruple_in_%": 0.4}, {"distance_Å": 0.8, "r²SCAN_eV": {"double_zeta": 252.8, "triple_zeta": 248.9, "quadruple_zeta": 248.5}, "triple_over_quadruple_in_%": 0.2}, {"distance_Å": 1.4, "r²SCAN_eV": {"double_zeta": 27.73, "triple_zeta": 27.37, "quadruple_zeta": 27.26}, "triple_over_quadruple_in_%": 0.4}, {"distance_Å": 2.0, "r²SCAN_eV": {"double_zeta": 3.456, "triple_zeta": 3.462, "quadruple_zeta": 3.453}, "triple_over_quadruple_in_%": 0.3}], "against_VASP": {"about": "How close VASP's PAW files can come. These are other runs than those above: r²SCAN without spin and with Fermi smearing of 0.3 eV, for the pair and its atoms, so that both codes treat spin and occupations alike. The values are free energies. VASP had its PBE-made files, a cubic box of 11 Å and the stated cutoff. Its error is against PySCF with all electrons, and includes those of its frozen cores, its overlapping spheres, its cutoff and its box, and that of PySCF's basis. The box's reached 3.5% in tests with Cs, at 3 eV. VASP's error is given as a percentage only where the all-electron repulsion is over 3 eV. A null is a run that didn't converge or finish, as VASP's may not where its spheres overlap far.", "values": [{"distance_Å": 0.8, "all_electrons_eV": 249.3, "VASP_eV": {"Na and La_s at 400 eV": 32.22, "Na_pv and La at 400 eV": 176.4, "Na_sv_GW and La_GW at 900 eV": 251.3}, "error_in_%": {"Na and La_s at 400 eV": -87.1, "Na_pv and La at 400 eV": -29.2, "Na_sv_GW and La_GW at 900 eV": 0.8}}, {"distance_Å": 0.9, "all_electrons_eV": 157.2, "VASP_eV": {"Na and La_s at 400 eV": 22.36, "Na_pv and La at 400 eV": 118.4, "Na_sv_GW and La_GW at 900 eV": 165.8}, "error_in_%": {"Na and La_s at 400 eV": -85.8, "Na_pv and La at 400 eV": -24.7, "Na_sv_GW and La_GW at 900 eV": 5.4}}, {"distance_Å": 1.0, "all_electrons_eV": 103.9, "VASP_eV": {"Na and La_s at 400 eV": 17.36, "Na_pv and La at 400 eV": 86.55, "Na_sv_GW and La_GW at 900 eV": 111.3}, "error_in_%": {"Na and La_s at 400 eV": -83.3, "Na_pv and La at 400 eV": -16.7, "Na_sv_GW and La_GW at 900 eV": 7.1}}, {"distance_Å": 1.1, "all_electrons_eV": 71.95, "VASP_eV": {"Na and La_s at 400 eV": 15.24, "Na_pv and La at 400 eV": 66.92, "Na_sv_GW and La_GW at 900 eV": 76.62}, "error_in_%": {"Na and La_s at 400 eV": -78.8, "Na_pv and La at 400 eV": -7.0, "Na_sv_GW and La_GW at 900 eV": 6.5}}, {"distance_Å": 1.2, "all_electrons_eV": 51.54, "VASP_eV": {"Na and La_s at 400 eV": 14.53, "Na_pv and La at 400 eV": 51.46, "Na_sv_GW and La_GW at 900 eV": 53.95}, "error_in_%": {"Na and La_s at 400 eV": -71.8, "Na_pv and La at 400 eV": -0.2, "Na_sv_GW and La_GW at 900 eV": 4.7}}, {"distance_Å": 1.3, "all_electrons_eV": 37.54, "VASP_eV": {"Na and La_s at 400 eV": 14.18, "Na_pv and La at 400 eV": 38.11, "Na_sv_GW and La_GW at 900 eV": 38.59}, "error_in_%": {"Na and La_s at 400 eV": -62.2, "Na_pv and La at 400 eV": 1.5, "Na_sv_GW and La_GW at 900 eV": 2.8}}, {"distance_Å": 1.4, "all_electrons_eV": 27.41, "VASP_eV": {"Na and La_s at 400 eV": 13.47, "Na_pv and La at 400 eV": 27.66, "Na_sv_GW and La_GW at 900 eV": 27.84}, "error_in_%": {"Na and La_s at 400 eV": -50.9, "Na_pv and La at 400 eV": 0.9, "Na_sv_GW and La_GW at 900 eV": 1.5}}, {"distance_Å": 1.5, "all_electrons_eV": 19.89, "VASP_eV": {"Na and La_s at 400 eV": 12.08, "Na_pv and La at 400 eV": 19.91, "Na_sv_GW and La_GW at 900 eV": 20.09}, "error_in_%": {"Na and La_s at 400 eV": -39.3, "Na_pv and La at 400 eV": 0.1, "Na_sv_GW and La_GW at 900 eV": 1.0}}, {"distance_Å": 1.6, "all_electrons_eV": 14.3, "VASP_eV": {"Na and La_s at 400 eV": 10.18, "Na_pv and La at 400 eV": 14.29, "Na_sv_GW and La_GW at 900 eV": 14.47}, "error_in_%": {"Na and La_s at 400 eV": -28.9, "Na_pv and La at 400 eV": -0.1, "Na_sv_GW and La_GW at 900 eV": 1.1}}, {"distance_Å": 1.8, "all_electrons_eV": 7.306, "VASP_eV": {"Na and La_s at 400 eV": 6.287, "Na_pv and La at 400 eV": 7.346, "Na_sv_GW and La_GW at 900 eV": 7.496}, "error_in_%": {"Na and La_s at 400 eV": -14.0, "Na_pv and La at 400 eV": 0.5, "Na_sv_GW and La_GW at 900 eV": 2.6}}, {"distance_Å": 2.0, "all_electrons_eV": 3.763, "VASP_eV": {"Na and La_s at 400 eV": 3.499, "Na_pv and La at 400 eV": 3.788, "Na_sv_GW and La_GW at 900 eV": 3.909}, "error_in_%": {"Na and La_s at 400 eV": -7.0, "Na_pv and La at 400 eV": 0.7, "Na_sv_GW and La_GW at 900 eV": 3.9}}]}, "notes_on_the_results": {"doubts": ["At 2.2, 2.4, 2.6, 2.8 Å a coupled-cluster amplitude is over 0.25, so one determinant describes the pair poorly, and MP2 and CCSD(T) are less sure there."]}, "run_times": ["a free atom's levels in PySCF, in r²SCAN and then Hartree–Fock, to choose its frozen core, 2 runs (1 atoms): 3 to 38 s each on 16 vCPUs (AMD EPYC).", "all-electron runs of a free atom in PySCF: a search of its configurations in r²SCAN, and then LDA, PBE0, ωB97M-V, Hartree–Fock, MP2 and CCSD(T), 2 runs (1 atoms): 14 to 257 s each on 16 vCPUs (AMD EPYC).", "all-electron runs of the pair at each distance in PySCF: a search of its configurations in r²SCAN, and then LDA, PBE0, ωB97M-V, Hartree–Fock, MP2 and CCSD(T) (2 atoms): 5,572 s on 32 vCPUs (AMD EPYC).", "a search of the pair's configurations, in all-electron Hartree–Fock in PySCF (2 atoms): 4,715 s on 16 vCPUs (Intel Xeon).", "all-electron runs of a free atom in PySCF, from each high-spin filling of its s and d orbitals: r²SCAN, LDA, PBE0, ωB97M-V, Hartree–Fock, MP2 and CCSD(T) (1 atoms): 652 s on 16 vCPUs (Intel Xeon).", "all-electron r²SCAN single points without spin in PySCF, of the pair and its atoms (2 atoms): 109 s on 16 vCPUs (AMD EPYC)."]}